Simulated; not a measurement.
{"series": "Reduction of Te(VI) with only water's ligands, at a net charge of q, to Te(IV), with a proton for each electron", "what_changes": "the net charge q, by protons", "about": "These values are gathered from the members' own records, and the series may have further members that aren't given here. A pair of members is compared in the methods that have both. The methods disagree on it if two put it in opposite orders, each by more than any stated margin, and it's otherwise too close to tell if one is within that margin. Signs are counted likewise. A percentage is null where the mean size is within the margin. Agreement between methods doesn't show that they're right.", "quantities": [{"quantity": "standard potential against the hydrogen electrode, in V, with 12 outer waters", "methods_and_checks": ["Single points in def2-TZVPD and SMD water, with any CCSD(T) in a local approximation (DLPNO) and near its basis limit, on B3LYP-D4's structures and vibrations of the lowest forms that a learned potential proposed, at 25 °C. Any CCSD(T) has ωB97M-V's outer waters. All methods share their arrangements, which scatter by about 6 kJ/mol a solute, so small differences between members may be chance. Against 76 potentials that were measured, or follow from measured constants, ωB97M-V's values with 12 outer waters were 0.20 V off on average (34% of their mean size), with a mean error of +0.12. The other methods' average misses were: PBE0-D3(BJ) 0.19, r²SCAN-D4 0.31, CCSD(T) 0.08 (on 12). Between like-charged cases that differ only in the ion or the ligand, the 104 changes were off by 35% of their measured mean size, and 96% of the 83 of 0.2 V or more had the right sign. Within one oxidation state, the 46 changes were off by 14% of their measured mean size, and 100% of the 35 of 0.2 V or more had the right sign. The check of ωB97M-V, whose marks were 0.3 V, 50% and 85%, was passed."], "agreement": {"margin": 0.05, "all methods": {"on_each_pair's_order": {"agree": 0, "disagree": 0, "too_close_to_tell": 3}}, "PBE0-D3(BJ) against ωB97M-V": {"on_each_pair's_order": {"agree": 0, "disagree": 0, "too_close_to_tell": 3}, "mean_difference": 0.08, "mean_absolute_difference_as_percent_of_the_mean_size": 8.6}, "r²SCAN-D4 against ωB97M-V": {"on_each_pair's_order": {"agree": 0, "disagree": 0, "too_close_to_tell": 3}, "mean_difference": -0.09, "mean_absolute_difference_as_percent_of_the_mean_size": 9.7}}}, {"quantity": "standard potential against the hydrogen electrode, in V, with no outer waters", "methods_and_checks": ["Single points in def2-TZVPD and SMD water, with any CCSD(T) in a local approximation (DLPNO) and near its basis limit, on B3LYP-D4's structures and vibrations of the lowest forms that a learned potential proposed, at 25 °C. Each species' form was chosen by ωB97M-V, allowing for outer waters, and so needn't be its lowest without them, or in another method. Against 76 potentials that were measured, or follow from measured constants, ωB97M-V's values with no outer waters were 0.47 V off on average (83% of their mean size), with a mean error of +0.43. The other methods' average misses were: PBE0-D3(BJ) 0.36, r²SCAN-D4 0.27, LC-ωPBE-D3(BJ) 0.44, CCSD(T) 0.29 (on 12). Between like-charged cases that differ only in the ion or the ligand, the 104 changes were off by 29% of their measured mean size, and 99% of the 83 of 0.2 V or more had the right sign. Within one oxidation state, the 46 changes were off by 18% of their measured mean size, and 100% of the 35 of 0.2 V or more had the right sign. The check of ωB97M-V, whose marks were 0.3 V, 50% and 85%, was missed."], "agreement": {"margin": 0.05, "all methods": {"on_each_pair's_order": {"agree": 1, "disagree": 0, "too_close_to_tell": 2}}, "PBE0-D3(BJ) against ωB97M-V": {"on_each_pair's_order": {"agree": 1, "disagree": 0, "too_close_to_tell": 2}, "mean_difference": 0.01, "mean_absolute_difference_as_percent_of_the_mean_size": 1.0}, "r²SCAN-D4 against ωB97M-V": {"on_each_pair's_order": {"agree": 1, "disagree": 0, "too_close_to_tell": 2}, "mean_difference": -0.153, "mean_absolute_difference_as_percent_of_the_mean_size": 15.4}, "LC-ωPBE-D3(BJ) against ωB97M-V": {"on_each_pair's_order": {"agree": 1, "disagree": 0, "too_close_to_tell": 2}, "mean_difference": -0.04, "mean_absolute_difference_as_percent_of_the_mean_size": 4.0}, "CCSD(T) against ωB97M-V": {"on_each_pair's_order": {"agree": 1, "disagree": 0, "too_close_to_tell": 2}, "mean_difference": 0.0767, "mean_absolute_difference_as_percent_of_the_mean_size": 7.7}}}]}